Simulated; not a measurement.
{"formula": "SrPtGe", "space_group": "P2_13", "property": "vacancy", "of": {"defect": "Pt vacancy", "charge": 0}, "method": {"name": "r²SCAN supercell, relaxed in a fixed cell", "program": "dft", "known_error": "In 25 pure metals the vacancy's energy was 0.3 eV from the measured one on average and up to 1.1 eV off; no alloy or metallic compound was checked, and of magnetic compounds only two oxides, whose O vacancies were 0.3 and 0.9 eV too high."}, "notes": ["It is in a supercell of 48 atoms that repeats every 11.5 Å.", "In the compound the chemical potential of Pt is at most its element's, and wherever it is lower, the vacancy costs less by as much.", "The values leave out spin–orbit coupling."], "structure": {"cell": {"a": 6.627}, "sites": [["Sr", "4a", 0.1176, 0.1176, 0.1176], ["Pt", "4a", 0.8336, 0.8336, 0.8336], ["Ge", "4a", 0.4156, 0.4156, 0.4156]], "relaxed_in": "r²SCAN", "starting_structure": "a calculated one from the Materials Project"}, "values": {"formation_energy_with_its_atom_put_in_its_element_eV": 2.44, "the_same_with_no_atom_moved_eV": 2.69, "element_as": "fcc Pt (space group Fm-3m)", "change_of_net_moment_muB": 0.0}, "ground_state": {"method": "r²SCAN", "program": "dft", "energy_above_hull_meV_per_atom": 0, "magnetic_order": "none"}, "notes_on_the_results": {"notes": ["Relaxing moves the nearest atoms: 3 Ge by 0.27 Å inwards.", "A learned potential (PET-OMat) gave DFT its first guess, and found no other low minimum by pushing the atoms around this vacancy."]}, "run_times": {"this_property": ["The learned potential PET-OMat, relaxations of a supercell with a vacancy (47 atoms, 1 defect position): 43 s on 16 vCPUs (AMD EPYC).", "r²SCAN relaxation in a fixed cell, 2 runs (3×3×3 k-mesh): 41 s (48 atoms, 4 steps) and 54 s (47 atoms, 6 steps) on 16 vCPUs (AMD EPYC).", "r²SCAN single point, 4 runs (47 atoms): from 27 s (3×3×3 k-mesh) to 88 s (5×5×5 k-mesh) on 16 vCPUs (AMD EPYC), summing to 3.5 min.", "r²SCAN single point, 2 runs (12 atoms): 9 s (108 k-points) and 26 s (500 k-points) on 4 vCPUs (AMD EPYC).", "Together these used 95 vCPU-minutes.", "Its runs, timed or not, include those on the perfect crystal, but not any shared ones behind its element's energy."]}}